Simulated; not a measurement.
{"subject": "Diffusion of one Au adatom on Al(111) under 3% of biaxial compression", "series": ["Adatoms on Al(111) under 3% of biaxial compression, in which the adatom changes", "Au adatoms on Al(111), under strain, in which the biaxial strain changes"], "substrate": "The cell has Al₆₄ and one adatom, in 10.95 × 10.95 Å at 60°, and is 22.4 Å high. It was cut from the fcc crystal (a = 3.990 Å in r²SCAN+rVV10), with close-packed rows along x, and its lowest 32 atoms are held. The clean slab was relaxed in each semilocal method, also from one random shake, which found nothing lower by over 0.02 eV. No other reconstruction was tried, whatever the real face does.", "method": {"r²SCAN+rVV10": "Plane-wave PAW in the DFT code, with a cutoff of 450 eV (the middle of a smooth one), 3 × 3 k-points centred on Γ, Gaussian smearing of 0.15 eV extrapolated to zero, and a dipole correction. Sites and saddles were run without spin, unless a test of each found a lower magnetic state. Each site and saddle is converged to 0.03 eV/Å on DFT's own forces, and each saddle's DFT curvature along its path is negative or nearly zero, unless a doubt says otherwise. Forces had an SCF tolerance of 1e-6 eV an atom, which is looser than the default. Each energy had the default, and the program's search for lower electronic states.", "PBEsol": "Converged in the same way at its own lattice constant (+0.6%), with a cutoff of 420 eV. Its points began at r²SCAN+rVV10's, and it had no search of its own for other sites or paths.", "RPBE": "Converged in the same way at its own lattice constant (+1.9%), with a cutoff of 420 eV. Its points began at r²SCAN+rVV10's, and it had no search of its own for other sites or paths.", "search": "The learned potential PET-MAD-S v1.6.0 and then PET-OMAD-S v1.0.0, corrected to this case's 25 r²SCAN+rVV10 points, proposed the structures. From 6 unlike places it found 2 sites and traced 1 path between sites, and 4 exchanges with one surface atom, of which DFT followed the lowest if it came within about 0.6 eV of the hops. Every energy here is DFT's, but which sites a saddle joins, and the stability of each point in other directions, rest on that corrected potential.", "left_out": "The energies have no zero-point or thermal part, and no spin–orbit coupling. The cell is neutral, and the surface has no defects but those named."}, "known_errors": ["No measurement on a strained, capped, alloyed or partly covered metal was compared. Against 87 measured barriers on flat faces, mostly of metals, r²SCAN+rVV10's median error is 26% (0.08 eV), more often too high than too low, which misses our mark of 20%. Between cases that share an adatom or a substrate and differ by over 0.1 eV, it has the right order in 169 of 186 pairs, with a mean error of 47% of the mean difference. The measurements have errors too, and those of different laboratories sometimes differ severalfold. On the 67 that all three have, the median errors are 25% in r²SCAN+rVV10, 26% in PBEsol and 19% in RPBE.", "Against 26 measured adsorption energies of metal atoms, nearly all on metals, r²SCAN+rVV10's median error is 26% (0.53 eV; always guessing the measured median gives 15%), and it binds too strongly in 21. That misses our mark of 10%.", "A harder search from other starts, begun on another potential, was made for 24 random cases of this sort. It changed none of 31 barriers by over 0.03 eV, and 2 more had a value in only one of the searches. Rearranged structures are only met by chance, and it met one over 0.1 eV below the usual search's lowest in 1 of those cases. In one its lowest site was 1.6 eV (20%) higher.", "In 15 random cases on flat metals, two more layers with a finer k-mesh and more vacuum changed barriers by a mean of 0.01 eV (2% of their mean size) and at most 0.03 eV, and adsorption energies by a mean of 0.04 eV (1% or less of their mean size) and at most 0.14 eV. In 1 case the larger cell gave no barrier. In one more the two cells' lowest sites were unlike structures, 2.8 eV apart.", "In 11 random cases on flat metals, a wider cell changed barriers by a mean of 0.01 eV (3% of their mean size) and at most 0.07 eV, and adsorption energies by a mean of 0.04 eV (1% of their mean size) and at most 0.11 eV. In one more the two cells' lowest sites were unlike structures, 1.1 eV apart."], "meanings": "An adsorption energy is from the clean slab and the free atom, and is negative where the atom binds. A barrier for hopping is the highest saddle on the lowest route that was found from the adatom's lowest site to a copy of it, less that site's energy. A structure counts as rearranged, and not as a site, if an atom of the slab has left its place, or if the adatom lies over 2 Å below where it would touch the slab from above (by covalent radii). In an exchange the adatom takes a surface atom's place, and that atom becomes the adatom. Its barrier also counts from the lowest site.", "energies_eV": {"barrier for hopping, in the easiest direction": {"r²SCAN+rVV10": 0.124, "PBEsol": 0.094, "RPBE": 0.114}, "barrier for exchange with a surface atom": {"r²SCAN+rVV10": 0.574, "PBEsol": 0.529, "RPBE": 0.56}, "adsorption energy": {"r²SCAN+rVV10": -3.473, "PBEsol": -3.561, "RPBE": -2.7}}, "agreement_between_methods": ["The barrier for hopping spans 0.030 eV among these 3 methods, or 27% of their mean size.", "The adsorption energy spans 0.861 eV among these 3 methods, or 27% of their mean size.", "Of the easiest hop and exchange, the easiest hop is lower in r²SCAN+rVV10, PBEsol and RPBE.", "They agree on the sign of each energy that more than one of them gives."], "rates_per_second": {"about": "At 25, 100, 250 and 400 °C, for crossing one copy of that saddle from the site that its barrier counts from, by transition-state theory with no tunnelling or recrossing. Every method takes r²SCAN+rVV10's prefactors, which treat the adatom alone, on a held slab, as a quantum harmonic oscillator. The prefactors haven't been checked against measurements, and an error of 0.1 eV in a barrier changes a rate 49-fold at 25 °C and 5.6-fold at 400 °C.", "hopping, in the easiest direction": {"prefactor": "1.3e12, 1.3e12, 1.3e12, 1.3e12 (from vibrations of 1.7, 1.7 and 3.2 THz at the site, and 2.2 and 3.2 THz across the saddle)", "note": "The barrier is under 3 kT from 100 °C in PBEsol, and from 250 °C in r²SCAN+rVV10 and RPBE. The motion is then no longer by separate hops, and the rate is only a scale.", "r²SCAN+rVV10": "1.0e10, 2.7e10, 8.2e10, 1.5e11", "PBEsol": "3.3e10, 6.9e10, 1.6e11, 2.5e11", "RPBE": "1.5e10, 3.7e10, 1.0e11, 1.8e11", "fastest_over_slowest": "3.2, 2.5, 1.9, 1.7"}, "exchange with a surface atom": {"prefactor": "1.3e12, 1.3e12, 1.3e12, 1.3e12 (assumed to be that for hopping in the easiest direction, so these rates may be tenfold off or more)", "r²SCAN+rVV10": "2.5e2, 2.3e4, 3.8e6, 6.5e7", "PBEsol": "1.5e3, 9.2e4, 1.0e7, 1.4e8", "RPBE": "4.4e2, 3.5e4, 5.2e6, 8.2e7", "fastest_over_slowest": "5.8, 4.1, 2.7, 2.2"}}, "routes_in_r²SCAN+rVV10": {"barrier for hopping, in the easiest direction": "Routes of this height span the whole plane. On the corrected potential one of them has 2 moves, of 1.6 and 1.6 Å, and advances by (1.4, -2.4) Å.", "barrier for exchange with a surface atom": "On the corrected potential the Al atom that is pushed out ends 3.0 Å from where the adatom was."}, "sites_and_saddles_in_r²SCAN+rVV10": {"lowest site": {"place": "an fcc hollow (above no atom of the second layer)", "nearest_neighbours_A": "3 Al at 2.51", "height_over_the_clean_slab's_outermost_atom_A": 1.88, "most_displaced_atom_of_the_slab": "Al, by 0.08 Å", "adatom's_Hirshfeld_moment_muB": 0.0, "change_in_the_work_function_eV": 0.04, "atoms_around_the_adatom_A": "Au 0.00 0.00 0.00; Al 1.44 -0.83 -1.88; Al -1.44 -0.83 -1.88; Al 0.00 1.66 -1.88; Al 0.00 -3.18 -1.89; Al -2.75 1.59 -1.89; Al 2.75 1.59 -1.89"}, "saddle of the hop": {"energy_over_the_lowest_site_eV": 0.124, "place": "a bridge", "nearest_neighbours_A": "2 Al at 2.44, 1 Al at 2.83, 1 Al at 2.93", "height_over_the_clean_slab's_outermost_atom_A": 1.84, "most_displaced_atom_of_the_slab": "Al, by 0.17 Å", "adatom's_Hirshfeld_moment_muB": 0.0, "change_in_the_work_function_eV": 0.09, "adatom's_rough_share_of_the_motion_along_the_path": 0.91, "atoms_around_the_adatom_A": "Au 0.00 0.00 0.00; Al 1.50 0.04 -1.93; Al -1.50 0.04 -1.93; Al 0.00 -2.27 -1.68; Al 0.00 2.38 -1.70; Al 2.77 -2.35 -1.84; Al -2.77 -2.35 -1.84; Al -2.76 2.43 -1.84; Al 2.76 2.43 -1.84"}, "saddle of the exchange": {"energy_over_the_lowest_site_eV": 0.574, "nearest_neighbours_A": "1 Al at 2.40, 1 Al at 2.45, 1 Al at 2.51", "height_over_the_clean_slab's_outermost_atom_A": 1.62, "most_displaced_atom_of_the_slab": "Al, by 2.12 Å, with its neighbours 1 Au at 2.40, 1 Al at 2.59, 1 Al at 2.64 Å", "adatom's_Hirshfeld_moment_muB": 0.0, "change_in_the_work_function_eV": 0.14, "adatom's_rough_share_of_the_motion_along_the_path": 0.53, "atoms_around_the_adatom_A": "Au 0.00 0.00 0.00; Al -1.91 -1.44 0.16; Al 0.48 1.69 -1.70; Al 1.81 -0.79 -1.54; Al -2.22 1.39 -1.42; Al 0.33 -3.09 -1.51; Al 3.20 1.60 -1.61; Al -0.96 0.78 -3.94; Al -3.78 -0.84 -1.61"}, "end of the exchange": {"nearest_neighbours_A": "1 Al at 2.58, 2 Al at 2.62, 2 Al at 2.73, 2 Al at 2.86, 1 Al at 2.94, 1 Al at 2.96, 1 Al at 3.00", "height_over_the_clean_slab's_outermost_atom_A": 0.07, "most_displaced_atom_of_the_slab": "Al, by 2.53 Å, with its neighbours 1 Au at 2.58, 1 Al at 2.71, 1 Al at 2.72 Å", "place": "in the place of the atom that it pushed out", "adatom's_Bader_charge_e": -2.45, "adatom's_Hirshfeld_moment_muB": 0.0, "change_in_the_work_function_eV": 0.08, "atoms_around_the_adatom_A": "Au 0.00 0.00 0.00; Al -1.38 -0.76 2.05; Al 2.62 -0.08 -0.07; Al 1.23 2.32 -0.07; Al 1.19 -2.45 -0.02; Al -1.53 2.26 -0.02; Al 1.22 -0.87 -2.43; Al -0.15 1.50 -2.43; Al -1.55 -2.50 -0.05; Al -2.95 -0.09 -0.06; Al -1.53 -0.88 -2.43; Al 2.59 1.50 -2.43; Al -0.16 -3.25 -2.39; Al -2.90 1.50 -2.39"}, "other site 1": {"energy_over_the_lowest_site_eV": 0.027, "place": "an hcp hollow (above an atom of the second layer)", "nearest_neighbours_A": "3 Al at 2.51", "height_over_the_clean_slab's_outermost_atom_A": 1.91, "most_displaced_atom_of_the_slab": "Al, by 0.07 Å", "adatom's_Hirshfeld_moment_muB": 0.0, "change_in_the_work_function_eV": 0.07, "atoms_around_the_adatom_A": "Au 0.00 0.00 0.00; Al 1.42 0.82 -1.89; Al -1.42 0.82 -1.89; Al 0.00 -1.64 -1.89; Al -2.76 -1.59 -1.92; Al 0.00 3.19 -1.92; Al 2.76 -1.59 -1.92"}}, "clean_surface": {"work_function_eV": {"r²SCAN+rVV10": 4.14, "PBEsol": 4.13, "RPBE": 4.01}}, "free_atom": {"moment_muB": {"r²SCAN+rVV10": 1.0, "PBEsol": 1.0, "RPBE": 1.0}}, "run_times": ["r²SCAN+rVV10 relaxation of a bulk metal in the DFT code (1 atoms): 7 s on 8 vCPUs (AMD EPYC).", "r²SCAN+rVV10 relaxation of a clean slab (64 atoms): 68 s on 16 vCPUs (AMD EPYC).", "search for sites and paths on the learned potential PET-MAD-S v1.6.0 (65 atoms): 242 s on 8 vCPUs (AMD EPYC).", "r²SCAN+rVV10 single points that steer the search in the DFT code, 4 runs (65 atoms): 8 to 29 s each on one H100.", "search for sites and paths on the learned potential PET-OMAD-S v1.0.0, corrected to the DFT points so far, 3 runs (65 atoms): 136 to 171 s each on 8 vCPUs (AMD EPYC, Intel Xeon).", "r²SCAN+rVV10 points that settle a minimum, and its search for lower states, in the DFT code, 3 runs (65 atoms): 22 to 36 s each on one H100.", "r²SCAN+rVV10 points that settle a saddle, and its search for lower states, in the DFT code, 2 runs (65 atoms): 26 to 29 s each on one H100.", "r²SCAN+rVV10 single point of a clean slab, with the search for lower states, in the DFT code (64 atoms): 329 s on 16 vCPUs (Intel Xeon).", "r²SCAN+rVV10 states of a free atom in the DFT code (1 atoms): 21 s on 8 vCPUs (AMD EPYC).", "r²SCAN+rVV10 single points for the adatom's vibrations in the DFT code, 2 runs (65 atoms): 15 to 19 s each on one H100.", "PBEsol relaxation of a bulk metal in the DFT code (1 atoms): 5 s on 8 vCPUs (AMD EPYC).", "PBEsol relaxation of a clean slab, 2 runs (64 atoms): 31 to 43 s each on 16 vCPUs (AMD EPYC, Intel Xeon).", "PBEsol single point of a clean slab, with the search for lower states, in the DFT code (64 atoms): 60 s on 16 vCPUs (AMD EPYC).", "PBEsol states of a free atom in the DFT code (1 atoms): 10 s on 8 vCPUs (AMD EPYC).", "PBEsol points that settle a minimum, and its search for lower states, in the DFT code, 2 runs (65 atoms): 27 to 28 s each on one H100.", "PBEsol points that settle a saddle, and its search for lower states, in the DFT code, 2 runs (65 atoms): 25 to 31 s each on one H100.", "RPBE relaxation of a bulk metal in the DFT code (1 atoms): 6 s on 8 vCPUs (AMD EPYC).", "RPBE relaxation of a clean slab, 2 runs (64 atoms): 24 to 107 s each on 16 vCPUs (Intel Xeon).", "RPBE single point of a clean slab, with the search for lower states, in the DFT code (64 atoms): 262 s on 16 vCPUs (Intel Xeon).", "RPBE states of a free atom in the DFT code (1 atoms): 9 s on 8 vCPUs (AMD EPYC).", "RPBE points that settle a minimum, and its search for lower states, in the DFT code, 2 runs (65 atoms): 20 s each on one H100.", "RPBE points that settle a saddle, and its search for lower states, in the DFT code, 2 runs (65 atoms): 24 s each on one H100."]}